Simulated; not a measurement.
{"formula": "Pt2PTe2", "space_group": "P6_3/mmc", "property": "one free layer's structure and bands, and the energy to peel it off the crystal", "method": {"name": "r²SCAN+rVV10", "program": "dft", "known_error": "In our tests its exfoliation energies lay within the wide scatter of measurements for three crystals and 35% under the one measurement for a fourth, and of gapless layers only graphene has been compared, whose work function it put 0.3 eV too low."}, "notes": ["Energies are for each Å² that the layer has in the crystal.", "The layer's values leave out spin–orbit coupling.", "The shortest contact between the crystal's layers is Te–Te.", "The layer was relaxed with about 14 Å of vacuum between its images, keeping its symmetry, and wasn't tested for distortions or unstable vibrations. Its cell is converged to about 0.3% by its stress, with any steps made between relaxations in fixed cells.", "The space group and the ground state are the bulk crystal's, as are the sizes of the errors in the later notes, though their warnings about the method hold for the layer too."], "values": {"exfoliation_energy_meV_per_Å2": 26.8, "exfoliation_energy_meV_per_atom": 70, "layer_band_gap_eV": 0.0, "layer_states_at_fermi_level_per_eV_per_atom": 0.49, "layer_work_function_eV": 4.44, "layer_magnetic_order": "none", "layer_thickness_between_outermost_nuclei_Å": 5.68, "layer_strain_when_freed_percent": -2.6, "layer_spacing_in_the_crystal_Å": 8.15, "shortest_contact_between_layers_Å": 3.51}, "structure": {"free_layer": {"layer_group_in_its_standard_setting": "p-6m2", "cell": {"a": 3.789, "b": 3.789, "gamma": 120.0}, "columns": ["element", "x", "y", "height_Å"], "atoms": [["P", 0.3333, 0.6667, 0.0], ["Pt", 0.6667, 0.3333, -1.337], ["Pt", 0.6667, 0.3333, 1.337], ["Te", 0.0, 0.0, -2.839], ["Te", 0.0, 0.0, 2.839]], "relaxed_in": "r²SCAN+rVV10"}, "bulk_crystal": {"cell": {"a": 3.889, "c": 16.298}, "sites": [["P", "2c", "1/3", "2/3", 0.25], ["Pt", "4e", 0, 0, 0.1674], ["Te", "4f", "1/3", "2/3", 0.5828]], "relaxed_in": "r²SCAN+rVV10", "starting_structure": "a guess, made by putting other elements into a structure that a learned potential had relaxed, and scaling its cell"}}, "ground_state": {"method": "r²SCAN+rVV10", "program": "dft", "energy_above_hull_meV_per_atom": 246, "magnetic_order": "none"}, "run_times": {"this_property": ["r²SCAN+rVV10 single point, 5 runs (10 atoms, 784 k-points): 8 to 48 s each on 16 vCPUs, summing to 1.7 min.", "r²SCAN+rVV10 single point, 4 runs (5 atoms, cell with vacuum): from 10 s (225 k-points) to 44 s (196 k-points, spin-polarised) on 4 vCPUs (Intel Xeon), summing to 1.8 min.", "r²SCAN+rVV10 relaxation in a fixed cell, 4 runs (5 atoms, 196 k-points, cell with vacuum): from 23 s to 32 s (both of those: 6 steps) on 4 vCPUs (Intel Xeon), summing to 1.8 min.", "r²SCAN+rVV10 single point with band energies (5 atoms, 225 k-points, bands at 114 k-points, cell with vacuum): 6 s on 16 vCPUs (AMD EPYC).", "Together these used 43 vCPU-minutes."]}}